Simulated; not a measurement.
{"formula": "InAl2As3", "space_group": "Cc", "property": "phonon spectrum", "method": {"name": "harmonic phonons by finite displacements in r²SCAN+rVV10", "program": "The DFT code for the forces and phonopy 4.13 for the interpolation, with our own scripts for the force constants and sums", "known_error": "In our tests of r²SCAN on insulators without moments, the highest optical frequency at Γ, without any longitudinal shift, was typically 1.3% from the measured one (91 crystals) and the entropy at 298 K 1.2% (62), with nine in ten within about 6 and 4%, but one soft polar mode was 30% too low."}, "notes": ["The force constants are from frozen waves at 6 distinct wavevectors, on a superlattice that is at least 14 Å across.", "The LO–TO splitting is from Born charges and ε∞ found by perturbation theory with r²SCAN.", "The optical frequencies at Γ are without the shift of the longitudinal modes.", "The sums over the modes are given whether or not the crystal survives to each temperature, and leave out anharmonicity and thermal expansion.", "An instability between the calculated wavevectors could be missed, as could a weak one to a uniform strain.", "The Debye temperature is that of a Debye spectrum with the same mean frequency, and can lie far from the usual one, which rests on the sound waves.", "The dispersion's lines are in the reciprocal axes of the conventional cell, and run from Γ up to the wave that doubles the primitive cell. A point with * is interpolated, which is least sure for the lowest branches, and can make a real mode imaginary. At ζ = 0 the longitudinal modes have their shift for that direction.", "Wavevectors q are in the reciprocal axes of the conventional cell. After ≡ comes the shortest equivalent one.", "The remaining notes are on the crystal's structure and ground state.", "The gap in r²SCAN+rVV10 is typically 20 to 30% too narrow, by our tests."], "values": {"has_imaginary_modes": false, "highest_frequency_cm-1": 384, "optical_frequencies_at_gamma_cm-1": [57, 58, 74, 80, 92, 101, 110, 116, 128, 130, 182, 186, 196, 196, 197, 207, 214, 215, 216, 221, 222, 327, 332, 333, 334, 338, 347, 348, 351, 351, 355, 359, 363], "highest_longitudinal_frequency_at_gamma_cm-1": 384, "frequencies_at_zone_boundary_cm-1": {"q = (0, 0, 1/2)": [49, 49, 50, 50, 74, 74, 101, 101, 114, 114, 122, 122, 140, 140, 181, 181, 199, 199, 210, 210, 214, 214, 227, 227, 328, 328, 334, 334, 343, 343, 350, 350, 357, 357, 369, 369], "q = (1, 0, 0) ≡ (0, 1, 0)": [50, 56, 58, 60, 71, 74, 82, 84, 99, 107, 122, 125, 131, 136, 181, 191, 201, 212, 213, 214, 218, 218, 220, 222, 328, 329, 333, 341, 342, 345, 348, 351, 356, 362, 371, 371], "q = (1/2, 1/2, 0)": [54, 64, 68, 70, 74, 76, 92, 95, 108, 114, 121, 128, 134, 143, 177, 181, 185, 192, 211, 214, 217, 218, 226, 228, 329, 333, 335, 336, 338, 345, 348, 351, 353, 354, 363, 372], "q = (1/2, 1/2, 1/2)": [55, 57, 58, 66, 73, 76, 79, 96, 99, 101, 106, 117, 146, 153, 170, 172, 202, 211, 214, 215, 219, 220, 222, 223, 329, 332, 336, 337, 339, 347, 348, 355, 361, 365, 369, 372], "q = (1, 0, 1/2) ≡ (0, 1, 1/2)": [61, 61, 71, 71, 80, 80, 94, 94, 106, 106, 118, 118, 157, 157, 165, 165, 186, 186, 213, 213, 219, 219, 227, 227, 333, 333, 334, 334, 342, 342, 351, 351, 356, 356, 367, 367]}, "dispersion_cm-1": {"(ζ, 0, 0)": {"ζ = 0": [0, 0, 0, 57, 59, 74, 80, 93, 101, 110, 116, 128, 130, 183, 186, 196, 197, 197, 209, 214, 215, 219, 221, 222, 327, 332, 333, 334, 338, 348, 348, 351, 355, 355, 363, 381], "ζ = 1/2*": [46, 53, 67, 71, 74, 82, 89, 93, 106, 117, 124, 129, 136, 158, 163, 182, 190, 191, 209, 211, 219, 219, 227, 227, 329, 330, 335, 335, 343, 344, 347, 350, 356, 357, 361, 370], "ζ = 1": [50, 56, 58, 60, 71, 74, 82, 84, 99, 107, 122, 125, 131, 136, 181, 191, 201, 212, 213, 214, 218, 218, 220, 222, 328, 329, 333, 341, 342, 345, 348, 351, 356, 362, 371, 371]}, "(0, ζ, 0)": {"ζ = 0": [0, 0, 0, 57, 59, 74, 80, 92, 102, 111, 116, 128, 130, 182, 186, 196, 196, 197, 207, 215, 216, 218, 222, 222, 328, 332, 333, 334, 338, 347, 348, 351, 351, 359, 363, 382], "ζ = 1/2*": [28, 44, 61, 64, 72, 73, 81, 86, 92, 104, 112, 115, 128, 169, 188, 191, 196, 205, 210, 214, 218, 220, 222, 223, 329, 331, 332, 339, 340, 345, 348, 352, 357, 358, 364, 377], "ζ = 1": [50, 56, 58, 60, 71, 74, 82, 84, 99, 107, 122, 125, 131, 136, 181, 191, 201, 212, 213, 214, 218, 218, 220, 222, 328, 329, 333, 341, 342, 345, 348, 351, 356, 362, 371, 371]}, "(0, 0, ζ)": {"ζ = 0": [0, 0, 0, 57, 59, 74, 81, 92, 101, 110, 116, 128, 130, 182, 186, 196, 196, 197, 209, 214, 215, 216, 221, 226, 327, 332, 333, 334, 338, 347, 348, 351, 355, 357, 363, 379], "ζ = 1/4*": [30, 30, 55, 57, 64, 74, 87, 98, 98, 116, 117, 123, 124, 180, 183, 185, 196, 198, 210, 212, 214, 215, 224, 227, 326, 330, 332, 338, 344, 344, 347, 350, 356, 358, 363, 376], "ζ = 1/2": [49, 49, 50, 50, 74, 74, 101, 101, 114, 114, 122, 122, 140, 140, 181, 181, 199, 199, 210, 210, 214, 214, 227, 227, 328, 328, 334, 334, 343, 343, 350, 350, 357, 357, 369, 369]}}, "density_of_states": {"bin_width_cm-1": 20, "percent_of_modes": [0, 1, 5, 10, 7, 9, 3, 2, 4, 8, 11, 7, 0, 0, 0, 0, 11, 15, 7, 0]}, "mean_frequency_cm-1": 209, "mean_frequency_by_element_cm-1": {"In": 125, "Al": 301, "As": 176}, "debye_temperature_of_the_mean_frequency_K": 401, "widest_gap_cm-1": 98, "branch_groups": [{"branches": 24, "range_cm-1": [0, 228], "kinetic_energy_percent": {"As": 65, "In": 25, "Al": 10}}, {"branches": 12, "range_cm-1": [326, 384], "kinetic_energy_percent": {"Al": 80, "As": 20}}], "zero_point_energy_meV_per_atom": 38.9, "vibrational_free_energy_meV_per_atom": {"50 K": 38, "100 K": 35, "200 K": 18, "298 K": -9, "600 K": -132, "1000 K": -355}, "vibrational_entropy_J_per_K_mol_atoms": {"50 K": 3.5, "100 K": 10.1, "200 K": 21.8, "298 K": 30.4, "600 K": 46.9, "1000 K": 59.4}, "isochoric_heat_capacity_J_per_K_mol_atoms": {"50 K": 6.4, "100 K": 13.2, "200 K": 20.2, "298 K": 22.5, "600 K": 24.3, "1000 K": 24.7}, "isochoric_specific_heat_at_298_K_J_per_g_K": 0.343, "mean_on_site_force_constant_N_per_m": {"In": 140, "Al": 158, "As": 170}, "rms_displacement_along_one_axis_at_298_K_Å": {"In": 0.103, "Al": 0.096, "As": 0.092}, "rms_displacement_along_one_axis_at_0_K_Å": {"In": 0.041, "Al": 0.052, "As": 0.041}, "rms_displacement_by_axis_at_298_K_Å": {"In": {"a": 0.102, "b": 0.102, "c": 0.105}, "Al": {"a": 0.095, "b": 0.095, "c": 0.097}, "As": {"a": 0.09, "b": 0.09, "c": 0.093}}}, "structure": {"cell": {"a": 7.094, "b": 12.304, "c": 7.09, "beta": 109.35}, "sites": [["In", "4a", 0, 0.0862, 0], ["Al", "4a", 0.0007, 0.2534, 0.5007], ["Al", "4a", 0.0006, 0.4172, 1], ["As", "4a", 0.1075, 0.4178, 0.3675], ["As", "4a", 0.1329, 0.2605, 0.8693], ["As", "4a", 0.1367, 0.0926, 0.3901]], "relaxed_in": "r²SCAN+rVV10", "starting_structure": "a calculated one from the Alexandria database"}, "ground_state": {"method": "r²SCAN+rVV10", "program": "dft", "energy_above_hull_meV_per_atom": 3, "magnetic_order": "none"}, "notes_on_the_results": {"notes": ["The zone's boundary is listed only where a wave doubles the cell. The softest mode there has 48% of its kinetic energy on As and 43% on In. In moves furthest."]}, "run_times": {"this_property": ["r²SCAN+rVV10 single point, 163 runs: from 15 s (12 atoms, 128 k-points) to 50 s (24 atoms, 64 k-points) on 16 vCPUs (AMD EPYC), summing to 89 min.", "r²SCAN DFPT permittivity and Born charges with their ground state (12 atoms, 60 k-points, 6×6×6 k-mesh for the density and further k-points of its own for the field's response): 7 s on one H100 GPU.", "phonopy, phonon spectrum and thermal properties from given force constants (12 atoms): 4 s on 4 vCPUs (AMD EPYC).", "phonopy, phonon density of states from given force constants (12 atoms): 3 s on 4 vCPUs (AMD EPYC).", "phonopy, phonon dispersion from given force constants (12 atoms): 2 s on 4 vCPUs (AMD EPYC).", "Together these used 24 vCPU-hours and 7 s of an H100."]}}